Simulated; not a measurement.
{"formula": "Sr2Tc2Si2C", "space_group": "C2/m", "property": "optical response and colour of a metal", "method": {"name": "r²SCAN", "program": "dft", "known_error": "In our tests on 21 metals, its reflectance near 633 nm missed the measured one by 4 percentage points in the median, but by 19 to 28 in copper, TiN and AuAl₂, and in an earlier test by 38 in VN."}, "notes": ["The spectrum is that of independent particles, without local fields or spin–orbit coupling. The free electrons' damping isn't calculated, but taken as 0.1 eV. The transitions between bands are smeared by 0.1 eV, and their lifetimes, which would smooth peaks and dips, are left out.", "A reflectance is a flat surface's at normal incidence, and the colour is that of its mirror reflection in daylight. They and ε are means over polarisations. The film is free-standing and has that mean ε, and the sunlight is AM1.5G. The sphere is far smaller than the wavelength, and a value for a range is a mean over photon energy.", "The lowest plasmon is taken as the first energy at which ε₁ rises through zero with an ε₂ under 2, or under 5 if that zero is sharp. The strongest peak of energy loss can lie far higher. Over 8 eV ε₁ often grazes zero, so the plasmon can be many eV wide, and another zero could have counted. Its energy hasn't been tested against measurement."], "structure": {"cell": {"a": 11.406, "b": 4.201, "c": 7.514, "beta": 127.53}, "sites": [["Sr", "4i", 0.4366, 0, 0.6914], ["Tc", "4i", 0.1944, 0, 0.0813], ["Si", "4i", 0.1864, 0, 0.7543], ["C", "2a", 0, 0, 0]], "relaxed_in": "r²SCAN", "starting_structure": "a calculated one from the Alexandria database"}, "values": {"unscreened_plasma_energy_of_free_electrons_eV": 2.7, "least_unscreened_plasma_energy_over_polarisations_eV": 1.8, "polarisation_of_plasmon_and_onset": "in the direction in which the crystal conducts best", "lowest_plasmon_eV": 13.18, "interband_onset_eV": null, "reflectance_percent": {"450 nm": 40, "550 nm": 44, "633 nm": 44, "650 nm": 44}, "permittivity_at_633_nm": {"ε1": 4.6, "ε2": 15}, "interband_ε2": {"0.5 eV": 26, "0.75 eV": 16, "1 eV": 13, "1.25 eV": 14, "1.5 eV": 13, "2 eV": 15, "3 eV": 10, "5 eV": 5.6}, "colour_CIELAB": {"L*": 72, "a*": -1, "b*": 4, "C*": 4}, "sunlight_absorbed_by_an_opaque_piece_percent": 56, "daylight_through_a_10_nm_film_percent": 34, "width_of_hyperbolic_range_eV": 0.0, "absorption_of_a_small_sphere_in_water_um2_per_um3": {"400 to 700 nm": 15, "700 to 1350 nm": 6.2}, "mean_interband_ε2_from_800_to_2500_nm": 15}, "ground_state": {"method": "r²SCAN", "program": "dft", "energy_above_hull_meV_per_atom": 0, "magnetic_order": "none"}, "notes_on_the_results": {"notes": ["The free electrons' plasma energy is 2.70 eV (3.8 along b, 2.1 nearly perpendicular to the bc plane and 1.8 at 4° from c). The plasmon is given for light polarised in the direction in which the crystal conducts best. That polarisation's ε₁ first rises through zero at 1.03 eV, but with an ε₂ of 15 that is too damped to count as a plasmon. The lowest zero that is sharp, or has little loss, is the plasmon at 13.18 eV.", "For light polarised in the direction in which the crystal conducts best, the ε₂ of the transitions between bands is already over 1 at 0.3 eV, the lowest energy that is looked at, so no onset is given. A clear window, in which it stays under 1 just above the plasmon, is looked for only where the plasmon lies under 5 eV.", "At 633 nm, by axis, ε is 1.4 + 18i along b, 4.2 + 19i nearly perpendicular to the bc plane and 8.3 + 9.4i at 7° from c. Depending on the polarisation, the reflectance runs from 31 to 51%, a contrast of 20 points.", "The absorption of a small sphere of it in water has no strong, clear peak between 0.5 and 5 eV, but rises to 74 μm² per μm³ by 5 eV. The sphere's plasmon needs ε₁ near −3.5 and a small ε₂.", "From 3.56 eV to 6.13 eV, ε₁ is negative for one polarisation and positive for another, and that is the widest of several such stretches. But to count as hyperbolic it has to be larger in size than ε₂ in both, and no such range is 0.05 eV wide. Within that stretch it comes nearest at 5.48 eV, where ε is −1.8 + 4.5i nearly perpendicular to the bc plane and 1.9 + 5.5i at 10° from c."]}, "run_times": {"this_property": ["r²SCAN single point with independent-particle optics (7 atoms, 400 k-points, 95 bands, k·p interpolation between the k-points): 53 s on 4 vCPUs (AMD EPYC)."]}}